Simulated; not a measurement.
{"formula": "FeNi6As", "space_group": "P4/mmm", "property": "magnetic moments under pressure", "method": {"name": "r²SCAN, from cells of slightly less and more volume with the shape and atoms relaxed, at 0 K", "program": "dft", "known_error": "In our tests of r²SCAN on three strongly magnetic metals, the net moment's fall with pressure was within 12% of the measured one in two of them, but three times too small in YFe₂, and in 29 crystals whose d ln m/d ln V was 1 or more, another meta-GGA found no magnetic order in half, and typically differed by a factor of two in the rest."}, "notes": ["The remaining notes are on the crystal's structure and ground state.", "r²SCAN puts the magnetic metals Cr, Fe and Co too low in energy beside many of their compounds, so one that has been made can seem unstable, most of all where that element is among its competing phases.", "r²SCAN can give a metal moments that are too large, or that the real one lacks, and can choose the wrong order."], "caution": "The crystal's structure or ground state is in some doubt; see the notes after the results.", "values": {"log_moment_slope_with_log_volume": 1.28, "hydrostatic_bulk_modulus_GPa": 196}, "structure": {"cell": {"a": 3.529, "c": 7.114}, "sites": [["Fe", "1a", 0, 0, 0], ["Ni", "1c", 0.5, 0.5, 0], ["Ni", "1d", 0.5, 0.5, 0.5], ["Ni", "4i", 0, 0.5, 0.2448], ["As", "1b", 0, 0, 0.5]], "relaxed_in": "r²SCAN", "starting_structure": "a calculated one from the Alexandria database"}, "ground_state": {"method": "r²SCAN", "program": "dft", "energy_above_hull_meV_per_atom": 40, "magnetic_order": "ferromagnetic", "kind_of_order_is_decided_in_this_method": false}, "notes_on_the_results": {"notes": ["With 2% less and more volume (steps of 0.02 in ln V), and the shape and atoms relaxed, in the same magnetic order, the pressure changes by +4.09 and −3.74 GPa, which is a bulk modulus of 196 GPa. Each 1% of volume changes a by 0.32% and c by 0.37%.", "The integral of the spin density's size, which is 0.97 μB per atom, changes by −2.79% when squeezed and by +2.34% when stretched, so d ln m/d ln V is 1.28. The net moment changes by −0.176 and +0.143 μB per formula unit.", "The remaining notes are on the crystal's structure and ground state.", "The magnetic order is undecided, since the lowest states are too close to rank with confidence."]}, "run_times": {"this_property": ["r²SCAN relaxation in a fixed cell, 7 runs (8 atoms, 968 k-points, spin-polarised): from 10 s (1 step) to 17 s (3 steps) on 16 vCPUs (AMD EPYC), summing to 93 s."]}}